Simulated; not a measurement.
{"film": "amorphous In–Ga–Zn oxide (In:Ga:Zn = 2:3:1)", "defect": "one added H", "method": "Plane-wave PAW DFT in VASP 6.6.1, with the potentials In_d, Ga_d_GW, Zn, O and H, at 450 eV, in a periodic amorphous cell of about 72 metal atoms, made self-consistent at the one k-point (¼, ¼, ¼). Each run begins with a rough one in PBEsol, which in a charged cell gives a BRMIX warning, as it starts from neutral atoms. Every run is a single point at a structure that r²SCAN relaxed in our DFT code, in a cell that a learned potential had quenched. A defect's structure is a minimum from a search about one site. It needn't be the lowest there, nor its charge the stable one. The cell has one defect for about 100 O, and a uniform background cancels any charge. Its O are matched to the perfect film's by the least movement, which also names any vacant site, and a distance from the defect is from the nearest of that site and its H. r²SCAN and LAK are meta-GGAs, and HSE06 is a screened hybrid. A quadrupole coupling, as NMR sees it, is C_Q = eQV_zz/h, where V_zz is the largest principal value in size of the electric field gradient at the nucleus, with the atoms at rest and no spin. η is that tensor's asymmetry, from 0 to 1, and near 1 the sign of C_Q means little. Q is 2.85783 for ²H, −25.58 for ¹⁷O, 772 for ¹¹⁵In, 107 for ⁷¹Ga and 122 for ⁶⁷Zn, in mb (Pyykkö, Mol. Phys. 116, 1328, 2018), the last good to 8%. The cores are frozen, so their polarisation is left out. The atoms described are any H, any hydroxyl's O, the nearest metal to any H on metal and, where electrons are trapped, the nearby metal or pair of metals whose spheres gain most s electrons in r²SCAN. Beside an H, those must also match the metals that hold the electrons in our DFT code. If that leaves no O or no metal, the most changed one is added, which is that within 4 Å whose 1s level the defect moves most, up or down. In, Ga and Zn count as bonded to O within 2.65, 2.35 and 2.5 Å, and to H within 2.45, 2.2 and 2.25, and H to O within 1.3.", "film's_making": "The film is modelled by 8 cubic, periodic and stoichiometric cells of 174 atoms, with no surface and no hydrogen of their own. A learned potential cooled each from a melt, at 10 K/ps from 1,900 to 700 K, at no pressure. r²SCAN relaxed the cells to zero pressure, though a cube keeps a shear stress of about 1 GPa, and aged them: it put a vacancy (neutral, and +2) or a proton at each O, or a hydride beside each metal atom, relaxed, undid that and relaxed again, and kept any form that was over 0.04 eV lower with no O–O or metal–metal bond. A wider search can still find lower ones. A sputtered or ALD film isn't made so, and its structure may differ.", "known_errors": "Against PySCF's r²SCAN with all electrons in 11 small molecules, the gradients at In, Ga and Zn were on average 10 to 12% too small with the usual potentials, and 2 to 4% with semicore ones, which free the next s and p shells. With either they were about 4% too small at O, and 3% too large at H. In four cells of amorphous InGaZnO₄, semicore potentials raised In's by 10%, Ga's by 9% and Zn's by 4%. No value here is corrected for that. In five defects' cells with the usual potentials, a cutoff of 600 eV or four k-points moved an element's in r²SCAN by under 1% on average. No larger cell was tried, and no second code has repeated a film.", "lab_check": "Against seven measured couplings of Zn, Ga and O in crystalline oxides and hydroxides, r²SCAN's median miss was 20%, which misses our bar of 15%, LAK's 20% and HSE06's 18%. r²SCAN's were 20 to 26% too small at three Ga, 43% at the one Zn, and up to 17% too large at three O. With semicore potentials, which we tried afterwards, its median miss was 18%. We found none at In or H, or in a film.", "series": "Quadrupole couplings: added H atoms in amorphous In–Ga–Zn oxide (In:Ga:Zn = 2:3:1)", "cell": {"name": "cell 6, site 72, from a later search", "atoms_with_no_defect": "In24 Ga36 Zn12 O102", "side_Å": 13.13, "film's_density_g/cm³": 5.81}, "charge": "+1", "hydrogen_is": "a hydroxyl", "atoms_within_4_Å_of_the_defect_or_described_below,_by_their_numbers_in_this_cell,_xyz_in_Å": "H 174: 0.00 0.00 0.00; O 150: -0.34 0.67 0.62; Ga 46: 1.08 1.46 1.59; O 107: -1.73 0.48 -1.66; Ga 27: -1.16 2.02 -0.77; O 125: 0.98 0.21 -2.25; O 112: 2.32 -1.72 -0.32; O 79: 2.57 1.39 0.53; O 74: 0.48 2.83 -1.24; Ga 56: 2.20 -1.10 -2.07; Ga 47: -2.13 -0.36 2.41; In 14: 2.37 1.87 -1.72; O 166: -3.24 -0.83 1.02; O 72: 1.34 0.67 3.22; In 3: -3.38 -0.50 -1.05; In 22: -0.61 0.35 -3.51; O 144: -2.00 1.46 2.66; Ga 32: 3.66 -0.29 0.06; O 117: 0.43 3.13 1.89; O 115: -0.91 -1.45 3.30; O 83: -2.16 3.15 0.29; O 154: 3.59 0.15 -1.76", "about_this_form": ["The film doesn't go back once this defect is undone, so its changes include a lasting rearrangement."], "nuclei": [{"nucleus": "²H of atom 174", "is": "a hydroxyl's H", "neighbours_(and_how_many_O_each_metal_has)": "nearest O at 0.971 and 2.44 Å; its O has Ga at 1.89 Å (4 O), Ga at 2.11 Å (5 O)", "C_Q_MHz": {"r²SCAN": 0.283, "LAK": 0.284, "HSE06": 0.285}, "η": {"r²SCAN": 0.04, "LAK": 0.04, "HSE06": 0.04}}, {"nucleus": "¹⁷O of atom 150", "is": "a hydroxyl's O", "neighbours_(and_how_many_O_each_metal_has)": "Ga at 1.89 Å (4 O), Ga at 2.11 Å (5 O); H at 0.971 Å", "from_the_defect_Å": 0.97, "in_the_perfect_film": "Ga at 1.85 Å (4 O), Ga at 1.88 Å (4 O), Ga at 2.00 Å (5 O)", "moved_from_there_Å": 0.22, "in_the_perfect_film_in_r²SCAN": {"C_Q_MHz": 5.88, "η": 0.17}, "C_Q_MHz": {"r²SCAN": -5.89, "LAK": -6.1, "HSE06": -5.91}, "η": {"r²SCAN": 0.63, "LAK": 0.57, "HSE06": 0.65}}, {"nucleus": "⁷¹Ga of atom 46", "is": "the most changed metal within 4 Å", "neighbours": "O at 1.82, 1.83, 1.83 and 1.89 Å; nearest metal Ga at 3.31 Å", "from_the_defect_Å": 2.41, "in_the_perfect_film": "O at 1.83, 1.84, 1.85 and 1.85 Å; nearest metal Ga at 3.14 Å", "moved_from_there_Å": 0.09, "in_the_perfect_film_in_r²SCAN": {"C_Q_MHz": -8.6, "η": 0.53}, "C_Q_MHz": {"r²SCAN": 11.5, "LAK": 11.7, "HSE06": 11.9}, "η": {"r²SCAN": 0.61, "LAK": 0.6, "HSE06": 0.62}}], "other_atoms_within_4_Å": {"columns": "the atom (and its neighbours), its distance from the defect in Å, C_Q in MHz in the perfect film in r²SCAN, the same here in r²SCAN, LAK and HSE06, and η here in r²SCAN", "rows": ["O 107 (In2Ga) 2.44 6.91 6.62 6.18 6.84 0.43", "Ga 27 (5 O) 2.46 -13.8 -15.8 -15.9 -16.4 0.94", "O 125 (In2Ga) 2.46 5.09 4.32 3.93 4.55 0.40", "O 112 (InGa2) 2.91 3.85 3.22 2.92 3.29 0.95", "O 79 (In2Ga2) 2.97 -3.53 -3.43 -3.30 -3.51 0.80", "O 74 (In2GaZn) 3.13 -3.15 -3.16 -3.01 -3.25 0.33", "Ga 56 (4 O) 3.21 27.7 24.0 24.0 24.7 0.39", "Ga 47 (4 O) 3.24 8.7 22.0 22.3 22.7 0.39", "In 14 (6 O) 3.48 159 159 156 165 0.91", "O 166 (In2Ga) 3.50 5.20 5.63 5.15 5.91 0.23", "O 72 (InGa2) 3.55 5.16 5.30 4.81 5.55 0.28", "In 3 (4 O) 3.57 203 201 199 215 0.98", "In 22 (6 O) 3.58 -310 -268 -265 -282 0.62", "O 144 (InGa2) 3.63 4.96 5.29 5.00 5.46 0.58", "Ga 32 (5 O) 3.67 -36.7 -36.7 -37.1 -38.1 0.44", "O 117 (InGa2) 3.68 4.30 4.34 3.95 4.57 0.85", "O 115 (InGa2) 3.72 6.07 5.99 5.66 6.14 0.26", "O 83 (In2Ga) 3.83 4.35 4.61 4.17 4.93 0.58", "O 154 (InGa2) 4.00 3.20 3.39 3.25 3.42 0.45"]}, "run_times": ["r²SCAN ground state, with core levels and field gradients, in VASP, 2 runs (174 to 175 atoms): 623 to 869 s each on 16 vCPUs (AMD EPYC, Intel Xeon).", "LAK ground state, with core levels and field gradients, in VASP (175 atoms): 777 s on 16 vCPUs (AMD EPYC).", "HSE06 ground state, with core levels and field gradients, in VASP (175 atoms): 3,690 s on 16 vCPUs (AMD EPYC)."]}